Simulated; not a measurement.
{"formula": "Na2AmCl6", "space_group": "P4_2/mnm", "property": "band gap", "method": {"name": "HSE06, without phonons or spin–orbit coupling", "program": "our DFT code", "known_error": "We have no test on such magnets, and in our tests on four magnetic dioxides of actinides HSE06 missed the measured gap by 0.3 eV on average."}, "notes": ["Whether the gap is direct is judged in the zone of the magnetic cell, which is twice as large as the crystal's primitive cell and folds its bands.", "With americium this gap may depend on the code: in our one test, of its diiodide, VASP's was 0.4 eV narrower than our DFT code's.", "Spin–orbit coupling, which is left out, splits a partly filled f shell, and may change this gap markedly.", "The remaining notes are on the crystal's structure and ground state.", "Nearly all the compounds of Am from which the hull is built are copies of like elements' compounds, so a missing competing phase is likelier than usual.", "A partly filled 5f shell has several states in r²SCAN, and a calculation can end in one that is up to 0.1 eV per atom above the lowest, with another gap and another ranking of the magnetic orders. In our tests against measurement, r²SCAN bound trivalent americium too weakly, by about 0.8 eV for each Am atom, and tetravalent by 0.4. So it can make americium divalent where it really isn't.", "r²SCAN puts the filled 5f levels of americium too high and the empty ones too low, so the real gap may be much wider than r²SCAN's, as it was by 1.5 to 2 eV in our tests of three dioxides.", "r²SCAN+rVV10 can choose the wrong magnetic order, or give one to a crystal that really has none."], "caution": "The crystal's structure or ground state is in some doubt; see the notes after the results.", "structure": {"cell": {"a": 6.281, "c": 12.454}, "sites": [["Na", "4e", 0, 0, 0.3332], ["Am", "2a", 0, 0, 0], ["Cl", "4f", 0.2912, 0.2912, 0], ["Cl", "8j", 0.3083, 0.3083, 0.3406]], "relaxed_in": "r²SCAN+rVV10", "starting_structure": "a guess, made by putting other elements into another crystal's structure, with its cell estimated from like compounds, by learned potentials and a fit to DFT's volumes"}, "values": {"band_gap_eV": 1.89, "gap_type": "indirect, but nearly direct", "least_direct_gap_eV": 1.9, "band_gap_with_spin_orbit_eV": null}, "ground_state": {"method": "r²SCAN+rVV10", "program": "our DFT code", "energy_above_hull_meV_per_atom": 37, "band_gap_eV": 0.71, "band_gap_with_spin_orbit_eV": 0.61, "magnetic_order": "antiferromagnetic"}, "notes_on_the_results": {"notes": ["HSE06 with spin–orbit coupling isn't set up here for magnets. The change that the coupling makes in r²SCAN+rVV10 would leave a gap of 1.79 eV, but what it does to this partly filled shell there needn't hold in HSE06.", "The remaining notes are on the crystal's structure and ground state.", "The ground state's moments on americium are the spins alone, without the orbital moments that spin–orbit coupling brings. The real moments on americium, and their order, may be quite different, or they may vanish.", "The ground state's band edges weren't searched for again with spin–orbit coupling, so its gap with that may be too wide."]}, "run_times": {"this_property": ["Our DFT code, HSE06 single point with band energies, 2 runs (36 atoms, 4 k-points, bands at 6 k-points, spin-polarised): 10 to 12 min each on 32 vCPUs (Intel Xeon).", "Our DFT code, PBEsol+U single point, 2 runs (36 atoms, 4 k-points, spin-polarised): 87 s to 3.0 min each on 4 vCPUs (Intel Xeon).", "Our DFT code, PBEsol+U single point (36 atoms, 4 k-points, spin-polarised): 46 s on 16 vCPUs (AMD EPYC).", "Our DFT code, PBEsol+U search for the lowest filling of the orbitals (36 atoms, 4 k-points, spin-polarised, light settings): 9.2 min on 4 vCPUs (Intel Xeon).", "Together these used 13 vCPU-hours."]}}